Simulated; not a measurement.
{"formula": "SrMg2Ir", "space_group": "Cmcm", "property": "electric field gradients and quadrupole couplings", "method": {"name": "r²SCAN", "program": "dft", "known_error": "These runs use's own PAW data, which differ from the ground state's."}, "notes": ["The gradients are for atoms at rest. Vzz is the tensor's principal value of largest size. A coupling is the size of eQVzz/h, for the isotope's tabulated quadrupole moment Q (Stone, IAEA, INDC(NDS)-0833, 2021).", "Spin–orbit coupling is left out, which can move the gradients at and beside Ir. In our tests it moved some heavy elements' by next to nothing, and Bi's in Bi₂Se₃ by over half."], "caution": "Some of these results are doubtful; see the notes after them.", "values": {"sites": {"Sr": {"Vzz_1e21_V_per_m2": 7.04, "asymmetry": 0.85, "isotope": "87Sr", "quadrupole_coupling_size_MHz": 51.9, "highest_NQR_line_MHz": 8.12}, "Mg": {"Vzz_1e21_V_per_m2": 1.85, "asymmetry": 0.39, "isotope": "25Mg", "quadrupole_coupling_size_MHz": 8.89, "highest_NQR_line_MHz": 2.59}, "Ir": {"Vzz_1e21_V_per_m2": 7.02, "asymmetry": 0.89, "Vzz_axis": "along b", "isotope": "191Ir", "quadrupole_coupling_size_MHz": 138, "highest_NQR_line_MHz": 77.9}}}, "structure": {"cell": {"a": 4.323, "b": 11.097, "c": 8.067}, "sites": [["Sr", "4c", 0, 0.0515, 0.25], ["Mg", "8f", 0, 0.3268, 0.0636], ["Ir", "4c", 0, 0.7678, 0.25]], "relaxed_in": "r²SCAN", "starting_structure": "a calculated one, made by putting other elements into a structure from the Materials Project or the Crystallography Open Database and relaxing it with the learned potential PET-OMat"}, "ground_state": {"method": "r²SCAN", "program": "dft", "energy_above_hull_meV_per_atom": 0, "magnetic_order": "none"}, "notes_on_the_results": {"notes": ["By Löwdin's projections in the DFT code, Ir's d orbitals hold 8.70 electrons, and dxy + dx²−y² − (dxz + dyz)/2 − dz² is +0.02, with z along the axis of Vzz. These counts move charge from anions to cations, so they compare only between sites with like neighbours, and to about 0.03 electron. A positive imbalance makes Vzz more positive, but uneven p orbitals, which aren't counted, often outweigh it.", "The gradient at Ir is less sure than the known error says.", "At Sr and Mg, a coarser mesh of k-points may change the gradient by up to a quarter, or by 0.04 × 10²¹ V/m² where it is small.", "Where the asymmetry is near 1, Vzz's sign and axis say little."]}, "run_times": {"this_property": ["r²SCAN single point with electric field gradients (8 atoms, 2,000 k-points): 70 s on 4 vCPUs (Intel Xeon).", "r²SCAN single point with electric field gradients on a coarser k-mesh as a check (8 atoms, 1,024 k-points): 88 s on 4 vCPUs (Intel Xeon).", "r²SCAN single point (8 atoms, 432 k-points): 31 s on 4 vCPUs (AMD EPYC).", "Together these used 13 vCPU-minutes."]}}